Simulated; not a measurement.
{"formula": "CaAgIrF6", "space_group": "P-31c", "property": "effective masses", "method": {"name": "r²SCAN without spin–orbit coupling or phonons, as the bare bands' conductivity masses, averaged over each edge's carriers at 300 K", "program": "The DFT code and BoltzTraP2 26.3.1"}, "notes": ["A carrier's mass is the harmonic mean over directions.", "The distance to the next band is the least at one k-point, among the states within 0.1 eV of the edge.", "Spin–orbit coupling on its heavy atoms can change the masses markedly.", "Spin–orbit coupling splits a degenerate valence top, and can make the holes' density-of-states mass lighter.", "The remaining notes are on the crystal's structure and ground state.", "r²SCAN puts Cu's and Ag's filled d levels too high, so such a compound's gap is typically 1 to 2 eV too narrow, and can close.", "With spin–orbit coupling a gap in r²SCAN is usually too narrow, so it needn't be nearer the real one than the gap without."], "caution": "Some of these results are doubtful; see the notes after them.", "structure": {"cell": {"a": 5.784, "c": 9.377}, "sites": [["Ag", "2b", 0, 0, 0], ["Ca", "2c", "1/3", "2/3", 0.25], ["Ir", "2d", "2/3", "1/3", 0.25], ["F", "12i", 0.0327, 0.3747, 0.636]], "relaxed_in": "r²SCAN", "starting_structure": "a calculated one from the Alexandria database"}, "values": {"electron_mass_mₑ": 0.63, "electron_density_of_states_mass_mₑ": 0.61, "effective_density_of_conduction_states_at_300_K_per_cm3": 1.2e+19, "conduction_bottom_at": "Γ", "distance_to_the_next_conduction_band_eV": 0.52, "hole_mass_mₑ": 7.8, "hole_masses_by_direction_mₑ": {"in the ab plane": 8.4, "along c": 6.9}, "hole_density_of_states_mass_mₑ": 13, "effective_density_of_valence_states_at_300_K_per_cm3": 1.2e+21, "valence_top_at": "Γ", "distance_to_the_next_valence_band_eV": 0.0}, "ground_state": {"method": "r²SCAN", "program": "dft", "energy_above_hull_meV_per_atom": 74, "magnetic_order": "none"}, "notes_on_the_results": {"notes": ["Two bands meet at the valence top, to within 5 meV."], "on_the_method": {"known_error": "We have no test on bands as narrow as its holes', whose masses depend strongly on the functional, and whose real carriers often hop as small polarons."}}, "run_times": {"this_property": ["r²SCAN single point with band energies (18 atoms, 48 k-points, bands at 32 k-points): 18 s on 4 vCPUs (AMD EPYC).", "r²SCAN single point with band energies, 4 runs (18 atoms, 48 k-points): from 8 s (bands at 51 k-points) to 22 s (bands at 320 k-points) on 16 vCPUs (AMD EPYC), summing to 61 s.", "BoltzTraP2, band interpolation and Boltzmann transport (18 atoms, 8 bands, 182 irreducible k-points): 5 s on 4 vCPUs (AMD EPYC).", "Together these used 18 vCPU-minutes."]}}